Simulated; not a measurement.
{"formula": "CePt2", "space_group": "Fd-3m", "property": "a calculation that gave no result", "of": "relaxed structure and ground state", "method": {"name": "r²SCAN", "program": "VASP 6.6.1", "in_general": "The crystal is relaxed with density functional theory in VASP, a plane-wave PAW code, using r²SCAN, a meta-GGA functional, with spin. DFT starts from a learned potential's guess (PET-MAD or PET-OMat) where that lies near the starting structure, and from the starting structure too where the guess goes far. A few collinear magnetic orders are tried wherever a moment survives, and the relaxation keeps the starting symmetry unless such an order lowers it. All this is at 0 K, for perfectly ordered crystals, without zero-point energy, spin–orbit coupling, a Hubbard U or long-range dispersion forces. VASP gives the energies, forces and stresses, and our own optimiser moves the atoms and the cell, with the stress corrected for the finite cutoff."}, "notes": ["Its times may leave out other runs that it had begun."], "structure": {"relaxed_in": null, "starting_structure": "a calculated one from the Materials Project", "before_relaxation": {"space_group": "Fd-3m", "origin_choice": 2, "cell": {"a": 7.762}, "sites": [["Ce", "8a", 0.125, 0.125, 0.125], ["Pt", "16d", 0.5, 0.5, 0.5]]}}, "notes_on_the_results": {"notes": ["The electrons settled in another state when the bands were calculated."]}, "run_times": {"this_calculation": ["VASP, r²SCAN single point, 18 runs: from 3.3 min (6 atoms, 4×4×4 k-mesh, spin-polarised, light settings) to 2.3 h (12 atoms, 108 k-points, spin-polarised, light settings) on 4 vCPUs, summing to 7.7 h.", "VASP, r²SCAN single point, 3 runs (spin-polarised): from 32 min (12 atoms, 256 k-points) to 5.4 h (24 atoms, 64 k-points, light settings) on 16 vCPUs (AMD EPYC), summing to 7.2 h.", "VASP, r²SCAN single point (24 atoms, 128 k-points, spin-polarised): 8.0 h on 32 vCPUs (AMD EPYC).", "The learned potential PET-OMat, finite-difference Hessian to precondition DFT's relaxation, 5 runs: from 8 s to 13 s (both of those: 6 atoms) on 4 vCPUs (AMD EPYC), summing to 51 s.", "VASP, r²SCAN relaxation, 4 runs (spin-polarised): from 4.2 min (6 atoms, 6×6×6 k-mesh, 1 step) to 48 min (12 atoms, 256 k-points, 3 steps) on 16 vCPUs, summing to 68 min.", "VASP, r²SCAN relaxation, unfinished (24 atoms, 128 k-points, spin-polarised): 5.0 h on 32 vCPUs (Intel Xeon).", "VASP, r²SCAN single point with band energies, 2 runs (12 atoms, 256 k-points, bands at 68 k-points, spin-polarised): 65 min to 2.4 h each on 16 vCPUs (AMD EPYC).", "Together these used 637 vCPU-hours."]}}